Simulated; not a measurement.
{"material": "SrSn₀.₅Ge₀.₅O₃/Ba₀.₅Ca₀.₅TiO₃ on SrTiO₃(001)", "family": "junctions of perovskite oxides", "design": {"substrate": "SrTiO3", "face": "001", "first": "SrSn0.5Ge0.5O3", "second": "Ba0.5Ca0.5TiO3"}, "junction": "SrSn₀.₅Ge₀.₅O₃/Ba₀.₅Ca₀.₅TiO₃ on SrTiO₃(001)", "structure": "perovskite", "substrate": "SrTiO₃", "face": "(001)", "method": {"program": "dft", "version": "0.2.0 for most permittivities and relaxations of superlattices", "settings": "PAW at 520 eV. Each layer is relaxed in r²SCAN as a strained bulk crystal. Its band edges are those of a dielectric-dependent hybrid, which is PBE0 with its share of exact exchange set once to the inverse of the layer's electronic permittivity in r²SCAN. r²SCAN adds the shifts from a finer k-mesh and from spin–orbit coupling. The potentials at the atoms of an r²SCAN superlattice line up the two layers, whose middles are held while the interfaces relax, and the barriers are the mean of its two interfaces'."}, "check_against_measurements": {"summary": "The barrier for holes was compared with five measured junctions (Schafranek et al., 2011; Treske et al., 2015; Baniecki et al., 2017; Kim et al., 2019; Hoffmann et al., 2026), which are too few for a verdict. Two of the five are photoemission values that their authors think 0.3 and 0.4 eV too small, and two more junctions were left out since laboratories disagree. Its mean error was 0.58 eV in a value, more than the measured values' mean size of 0.34 eV, and 0.43 eV in a change between two junctions, which beats predicting no change (0.73 eV) only through one of the five. Two barriers calculated as 1.1 eV were measured as 0.16 and 0.30 eV, and one calculated as −0.54 eV as 0.15 eV. HSE06, which hadn't been chosen beforehand, did better on the same five, with 0.37 eV in a value and 0.16 eV in a change. The barrier for electrons did worse than predicting no change, with a mean error of 1.2 eV on six junctions, whose values were derived from valence offsets and gaps, or from tunnelling fits that their authors call underestimates (Kim et al., 2017 and 2019; Cho et al., 2021). Alloys and the gaps are unchecked.", "properties": {"barrier for holes": {"bar": "missed, with too few cases, an error in a change of 0.43 eV, against a bar of 0.35 and 0.73 for predicting no change, and an error in a value of 0.58 eV, against a bar of 0.17", "least_change_taken_as_resolved": "0.75 eV"}}, "failed": {"barrier for electrons": "an error in a change of 0.83 eV, against a bar of 0.13 and 0.27 for predicting no change"}}, "warnings": "An alloy is one small ordered cell, the interfaces are undoped, and the atoms don't vibrate. Whether a layer could be grown, or would relax its strain, separate or take another structure, is untested. Each bulk layer keeps a centre of inversion, so a ferroelectric is calculated unpolarised. The superlattice's free planes can polarise. In five junctions with a titanate, barring their moves in the plane changed the r²SCAN line-up by up to 0.05 eV. Relaxed in the DFT code's r²SCAN, eleven alloys' lattice constants lay from 0.1% below to 0.8% above the interpolated ones, so an alloy's strains can be out by that much. Two B cations in equal amounts are in rock-salt order, whose gap may be far from a random alloy's. The layers share an AO plane at one interface and a BO₂ plane at the other, and the barriers are the mean of the two. Those planes leave no charge even where the cations' valences differ, so any electron gas is left out.", "definitions": "The barrier for electrons is the second layer's conduction edge less the first's, and that for holes is the first's valence edge less the second's. Of the four methods, the last is the result, and the only one that the check against measurements speaks of. The substrate only sets the lattice in the plane. Strain is positive under tension, against a lattice that in an alloy is interpolated linearly between calculated ones.", "barriers_from_the_first_layer_into_the_second_eV": {"r²SCAN": {"electrons": 0.316, "holes": -0.027}, "HSE06": {"electrons": 0.56, "holes": -0.172}, "dielectric-dependent hybrid": {"electrons": 0.34, "holes": -0.596}, "that hybrid with spin–orbit coupling": {"electrons": 0.331, "holes": -0.592}}, "calculated_alignment": "staggered (type II)", "layers": [{"material": "SrSn₀.₅Ge₀.₅O₃", "is_an_ordered_model_of_an_alloy": true, "strains_along_the_cell_vectors_in_the_plane_percent": [-0.49, -0.49], "principal_strains_in_the_plane_percent": [-0.49, -0.49], "strain_along_the_growth_percent": 1.0, "mean_bonds_A": {"Sn–O": 2.048, "Ge–O": 1.902}, "mean_B_O_B_angles_degrees": {"in the plane": 164.4, "across the plane": 179.3}, "electronic_permittivity_r2scan": 4.08, "share_of_exact_exchange": 0.245, "orbitals_of_the_edges_r2scan": {"valence": {"O 2p": 1.0}, "conduction": {"O 2s": 0.229, "O 2p": 0.155, "Sn 5s": 0.331, "Ge 4s": 0.256, "Sr 5s": 0.024}}, "gap_eV": {"r²SCAN": 2.013, "HSE06": 2.984, "dielectric-dependent hybrid": 3.653, "that hybrid with spin–orbit coupling": 3.651}, "structure_before_relaxing_A": {"symbols": ["O", "O", "O", "O", "O", "O", "O", "O", "O", "O", "O", "O", "Sn", "Ge", "Ge", "Sn", "Sr", "Sr", "Sr", "Sr"], "cell": [[5.524, 0.0, 0.0], [0.0, 5.524, 0.0], [0.0, 0.0, 7.872999]], "positions": [[1.2429, 1.5191, -0.196832], [4.0049, 1.2429, 0.196832], [1.5191, 4.2811, -0.196832], [4.2811, 4.0049, 0.196832], [0.276189, 0.0, 1.96825], [2.485811, 2.762, 1.96825], [1.5191, 1.2429, 4.133332], [4.2811, 1.5191, 3.739667], [1.2429, 4.0049, 4.133332], [4.0049, 4.2811, 3.739667], [-0.276189, 0.0, 5.904749], [3.038189, 2.762, 5.904749], [0.0, 0.0, 0.0], [2.762, 2.762, 0.0], [0.0, 0.0, 3.936499], [2.762, 2.762, 3.936499], [2.762, 0.0, 1.96825], [0.0, 2.762, 1.96825], [2.762, 0.0, 5.904749], [0.0, 2.762, 5.904749]]}, "structure_after_relaxing_A": {"symbols": ["O", "O", "O", "O", "O", "O", "O", "O", "O", "O", "O", "O", "Sn", "Ge", "Ge", "Sn", "Sr", "Sr", "Sr", "Sr"], "cell": [[5.524, 0.0, 0.0], [-0.0, 5.524, 0.0], [-0.003951, -0.002507, 7.928769]], "positions": [[1.241344, 1.619969, 7.933882], [3.901539, 1.245351, 0.010094], [1.61851, 4.276142, 7.918675], [4.278705, 3.901524, -0.005113], [0.00197, -0.012518, 2.052809], [2.758054, 2.773264, 1.911576], [1.51473, 1.138271, 3.959271], [4.382486, 1.515396, 3.954291], [1.137563, 4.006097, 3.974478], [4.00532, 4.383222, 3.969498], [5.518079, 0.010011, 5.87596], [2.761995, 2.748229, 6.017193], [-0.0, -0.0, 0.0], [2.762, 2.762, 0.0], [-0.001975, -0.001254, 3.964385], [2.760025, 2.760746, 3.964385], [2.760779, -0.001565, 1.982327], [-0.000754, 2.762312, 1.982058], [2.75927, -0.000942, 5.946442], [-0.003197, 2.759181, 5.946711]]}}, {"material": "Ba₀.₅Ca₀.₅TiO₃", "is_an_ordered_model_of_an_alloy": true, "strains_along_the_cell_vectors_in_the_plane_percent": [-0.02, -0.02], "principal_strains_in_the_plane_percent": [-0.02, -0.02], "strain_along_the_growth_percent": 0.48, "mean_bonds_A": {"Ti–O": 1.962}, "mean_B_O_B_angles_degrees": {"in the plane": 173.9, "across the plane": 169.6}, "electronic_permittivity_r2scan": 5.84, "share_of_exact_exchange": 0.171, "orbitals_of_the_edges_r2scan": {"valence": {"O 2p": 0.991, "Ti 3d": 0.006}, "conduction": {"O 2p": 0.01, "Ti 3d": 0.99}}, "gap_eV": {"r²SCAN": 2.302, "HSE06": 3.372, "dielectric-dependent hybrid": 3.397, "that hybrid with spin–orbit coupling": 3.39}, "structure_before_relaxing_A": {"symbols": ["O", "O", "O", "O", "O", "O", "O", "O", "O", "O", "O", "O", "Ti", "Ti", "Ti", "Ti", "Ba", "Ca", "Ba", "Ca"], "cell": [[5.524, 0.0, 0.0], [0.0, 5.524, 0.0], [0.0, 0.0, 7.813849]], "positions": [[1.2429, 1.5191, -0.195359], [4.0049, 1.2429, 0.195359], [1.5191, 4.2811, -0.195359], [4.2811, 4.0049, 0.195359], [0.276181, 0.0, 1.953462], [2.485819, 2.762, 1.953462], [1.2429, 1.5191, 4.102284], [4.0049, 1.2429, 3.711565], [1.5191, 4.2811, 4.102284], [4.2811, 4.0049, 3.711565], [-0.276181, 0.0, 5.860386], [3.038181, 2.762, 5.860386], [0.0, 0.0, 0.0], [2.762, 2.762, 0.0], [0.0, 0.0, 3.906924], [2.762, 2.762, 3.906924], [2.762, 0.0, 1.953462], [0.0, 2.762, 1.953462], [2.762, 0.0, 5.860386], [0.0, 2.762, 5.860386]]}, "structure_after_relaxing_A": {"symbols": ["O", "O", "O", "O", "O", "O", "O", "O", "O", "O", "O", "O", "Ti", "Ti", "Ti", "Ti", "Ba", "Ca", "Ba", "Ca"], "cell": [[5.524, 0.0, 0.0], [0.0, 5.524, 0.0], [0.0, 0.0, 7.850358]], "positions": [[1.301508, 1.460501, 7.692224], [4.133908, 1.371909, 0.000315], [1.390092, 4.152091, 7.850043], [4.222492, 4.063499, 0.158134], [0.080587, 0.159489, 1.96259], [2.601993, 2.68169, 1.96259], [1.301508, 1.460501, 4.083313], [4.133908, 1.371909, 3.924864], [1.390092, 4.152091, 3.925494], [4.222492, 4.063499, 3.767045], [5.443413, -0.159489, 5.887769], [2.922007, 2.84231, 5.887769], [0.0, 0.0, 0.0], [2.762, 2.762, 0.0], [0.0, 0.0, 3.925179], [2.762, 2.762, 3.925179], [2.775679, -0.013759, 1.96259], [0.046606, 2.715303, 1.96259], [2.748321, 0.013759, 5.887769], [-0.046606, 2.808697, 5.887769]]}}], "superlattice": {"thicknesses_A": {"Ba₀.₅Ca₀.₅TiO₃": 21.6, "SrSn₀.₅Ge₀.₅O₃": 25.8}, "atoms_held": [1, 3, 6, 8, 11, 14, 17, 20, 23, 26, 29, 31, 34, 36, 39, 42, 45, 48, 51, 53, 56, 59, 63, 66, 70, 73, 76, 79, 82, 85, 89, 92, 95, 98, 102, 105, 108, 111, 115, 118], "structure_before_relaxing_A": {"symbols": ["O", "O", "O", "O", "O", "O", "O", "O", "O", "O", "O", "O", "O", "O", "O", "O", "O", "O", "O", "O", "O", "O", "O", "O", "O", "O", "O", "O", "O", "O", "O", "O", "O", "Ti", "Ti", "Ti", "Ti", "Ti", "Ti", "Ti", "Ti", "Ti", "Ti", "Ti", "Ba", "Ba", "Ba", "Ca", "Ca", "Ca", "Ba", "Ba", "Ca", "Ca", "Ca", "O", "O", "O", "O", "O", "O", "O", "O", "O", "O", "O", "O", "O", "O", "O", "O", "O", "O", "O", "O", "O", "O", "O", "O", "O", "O", "O", "O", "O", "O", "O", "O", "O", "O", "O", "O", "O", "O", "O", "Sn", "Sn", "Sn", "Ge", "Ge", "Ge", "Ge", "Ge", "Ge", "Ge", "Sn", "Sn", "Sn", "Sr", "Sr", "Sr", "Sr", "Sr", "Sr", "Sr", "Sr", "Sr", "Sr", "Sr", "Sr", "Sr"], "cell": [[5.524, 0.0, 0.0], [0.0, 5.524, 0.0], [-0.012841, -0.008148, 47.356984]], "positions": [[1.288667, 1.452353, 47.19885], [1.301508, 1.460501, 7.692224], [1.301508, 1.460501, 15.542582], [4.133908, 1.371909, 7.850673], [4.133908, 1.371909, 15.701031], [1.377251, 4.143943, 47.356669], [1.390092, 4.152091, 7.850043], [1.390092, 4.152091, 15.700401], [4.222492, 4.063499, 8.008492], [4.222492, 4.063499, 15.85885], [0.080587, 0.159489, 1.96259], [0.080587, 0.159489, 9.812948], [0.080587, 0.159489, 17.663306], [2.601993, 2.68169, 1.96259], [2.601993, 2.68169, 9.812948], [2.601993, 2.68169, 17.663306], [1.301508, 1.460501, 4.083313], [1.301508, 1.460501, 11.933671], [1.301508, 1.460501, 19.784029], [4.133908, 1.371909, 3.924864], [4.133908, 1.371909, 11.775222], [4.133908, 1.371909, 19.62558], [1.390092, 4.152091, 3.925494], [1.390092, 4.152091, 11.775852], [1.390092, 4.152091, 19.62621], [4.222492, 4.063499, 3.767045], [4.222492, 4.063499, 11.617403], [4.222492, 4.063499, 19.467761], [5.443413, 5.364511, 5.887769], [5.443413, 5.364511, 13.738127], [2.922007, 2.84231, 5.887769], [2.922007, 2.84231, 13.738127], [2.922007, 2.84231, 21.588485], [0.0, 0.0, -0.0], [0.0, 0.0, 7.850358], [0.0, 0.0, 15.700716], [2.762, 2.762, 7.850358], [2.762, 2.762, 15.700716], [0.0, 0.0, 3.925179], [0.0, 0.0, 11.775537], [0.0, 0.0, 19.625895], [2.762, 2.762, 3.925179], [2.762, 2.762, 11.775537], [2.762, 2.762, 19.625895], [2.775679, 5.510241, 1.96259], [2.775679, 5.510241, 9.812948], [2.775679, 5.510241, 17.663306], [0.046606, 2.715303, 1.96259], [0.046606, 2.715303, 9.812948], [0.046606, 2.715303, 17.663306], [2.748321, 0.013759, 5.887769], [2.748321, 0.013759, 13.738127], [5.477394, 2.808697, 5.887769], [5.477394, 2.808697, 13.738127], [5.477394, 2.808697, 21.588485], [1.244307, 1.621849, 23.57579], [1.240356, 1.619342, 31.504559], [1.236405, 1.616835, 39.433328], [3.900551, 1.244724, 23.580771], [3.8966, 1.242217, 31.50954], [3.892649, 1.23971, 39.438309], [3.901539, 1.245351, 0.010094], [1.621473, 4.278022, 23.560583], [1.617522, 4.275515, 31.489352], [1.613571, 4.273008, 39.418121], [4.277717, 3.900897, 23.565564], [4.273766, 3.89839, 31.494333], [4.269815, 3.895883, 39.423102], [4.265864, 3.893376, 47.351871], [0.000982, 5.510855, 25.623486], [-0.002969, 5.508348, 33.552255], [-0.00692, 5.505841, 41.481024], [2.757066, 2.772637, 25.482253], [2.753115, 2.77013, 33.411022], [2.749164, 2.767623, 41.339791], [1.513742, 1.137644, 27.529948], [1.509791, 1.135137, 35.458717], [1.50584, 1.13263, 43.387486], [4.381498, 1.514769, 27.524968], [4.377547, 1.512262, 35.453737], [4.373596, 1.509755, 43.382506], [1.136575, 4.00547, 27.545155], [1.132624, 4.002963, 35.473924], [1.128673, 4.000456, 43.402693], [4.004332, 4.382595, 27.540175], [4.000381, 4.380088, 35.468944], [3.99643, 4.377581, 43.397713], [-0.002958, 0.011891, 21.517868], [-0.006909, 0.009384, 29.446637], [5.51314, 0.006877, 37.375406], [5.509189, 0.00437, 45.304175], [2.761007, 2.747602, 29.58787], [2.757056, 2.745095, 37.516639], [2.753105, 2.742588, 45.445408], [-0.000988, -0.000627, 23.570677], [-0.004939, -0.003134, 31.499446], [-0.00889, -0.005641, 39.428215], [2.761012, 2.761373, 23.570677], [2.757061, 2.758866, 31.499446], [2.75311, 2.756359, 39.428215], [2.762, 2.762, -0.0], [-0.002963, -0.001881, 27.535062], [-0.006914, -0.004388, 35.463831], [-0.010865, -0.006895, 43.3926], [2.759037, 2.760119, 27.535062], [2.755086, 2.757612, 35.463831], [2.751135, 2.755105, 43.3926], [2.759791, -0.002192, 25.553004], [2.75584, -0.004699, 33.481773], [2.751889, 5.516794, 41.410542], [-0.001742, 2.761685, 25.552735], [-0.005693, 2.759178, 33.481504], [-0.009644, 2.756671, 41.410273], [2.762233, 0.000938, 21.58835], [2.758282, -0.001569, 29.517119], [2.754331, -0.004076, 37.445888], [2.75038, -0.006583, 45.374657], [-0.004185, 2.758554, 29.517388], [-0.008136, 2.756047, 37.446157], [-0.012087, 2.75354, 45.374926]]}, "structure_after_relaxing_A": {"symbols": ["O", "O", "O", "O", "O", "O", "O", "O", "O", "O", "O", "O", "O", "O", "O", "O", "O", "O", "O", "O", "O", "O", "O", "O", "O", "O", "O", "O", "O", "O", "O", "O", "O", "Ti", "Ti", "Ti", "Ti", "Ti", "Ti", "Ti", "Ti", "Ti", "Ti", "Ti", "Ba", "Ba", "Ba", "Ca", "Ca", "Ca", "Ba", "Ba", "Ca", "Ca", "Ca", "O", "O", "O", "O", "O", "O", "O", "O", "O", "O", "O", "O", "O", "O", "O", "O", "O", "O", "O", "O", "O", "O", "O", "O", "O", "O", "O", "O", "O", "O", "O", "O", "O", "O", "O", "O", "O", "O", "O", "Sn", "Sn", "Sn", "Ge", "Ge", "Ge", "Ge", "Ge", "Ge", "Ge", "Sn", "Sn", "Sn", "Sr", "Sr", "Sr", "Sr", "Sr", "Sr", "Sr", "Sr", "Sr", "Sr", "Sr", "Sr", "Sr"], "cell": [[5.524, 0.0, 0.0], [0.0, 5.524, 0.0], [-0.012841, -0.008148, 47.356984]], "positions": [[1.355273, 1.409519, 47.286339], [1.301508, 1.460501, 7.692224], [1.304778, 1.491853, 15.536792], [4.133908, 1.371909, 7.850673], [4.146552, 1.407704, 15.717243], [1.388626, 4.106619, 47.317813], [1.390092, 4.152091, 7.850043], [1.395376, 4.183102, 15.7122], [4.222492, 4.063499, 8.008492], [4.228523, 4.09743, 15.874301], [0.053139, -0.020807, 1.937162], [0.080587, 0.159489, 9.812948], [0.089271, 0.20881, 17.677471], [2.639708, 2.723337, 1.895649], [2.601993, 2.68169, 9.812948], [2.598842, 2.680835, 17.680334], [1.327687, 1.393467, 4.007392], [1.301508, 1.460501, 11.933671], [1.294222, 1.506795, 19.856845], [4.145626, 1.336306, 3.896996], [4.133908, 1.371909, 11.775222], [4.088008, 1.28683, 19.701694], [1.377892, 4.079733, 3.920125], [1.390092, 4.152091, 11.775852], [1.519148, 4.242292, 19.693395], [4.212487, 4.027056, 3.79191], [4.222492, 4.063499, 11.617403], [4.345868, 3.973737, 19.415714], [5.45477, 5.353296, 5.876849], [5.443413, 5.364511, 13.738127], [2.90675, 2.82084, 5.8689], [2.922007, 2.84231, 13.738127], [2.962964, 2.904102, 21.622967], [0.015427, 0.032201, -0.038193], [0.0, -0.0, 7.850358], [-0.023019, -0.044829, 15.708983], [2.762, 2.762, 7.850358], [2.721557, 2.723407, 15.721373], [0.005499, 0.074361, 3.901635], [0.0, -0.0, 11.775537], [-0.072091, -0.015841, 19.634349], [2.783965, 2.819752, 3.900505], [2.762, 2.762, 11.775537], [2.679709, 2.774944, 19.69288], [2.778031, 5.532312, 1.927778], [2.775679, 5.510241, 9.812948], [2.760971, 5.502165, 17.687532], [0.080675, 2.92209, 1.926809], [0.046606, 2.715303, 9.812948], [-0.036971, 2.667513, 17.607681], [2.752175, 0.022174, 5.876754], [2.748321, 0.013759, 13.738127], [5.495572, 2.871336, 5.870783], [5.477394, 2.808697, 13.738127], [5.399496, 2.820358, 21.504946], [1.203931, 1.668848, 23.279926], [1.240356, 1.619342, 31.504559], [1.225353, 1.625649, 39.434186], [3.875162, 1.24809, 23.548446], [3.8966, 1.242217, 31.50954], [3.882269, 1.231145, 39.452551], [4.118707, 1.380105, -0.008077], [1.634981, 4.304905, 23.574571], [1.617522, 4.275515, 31.489352], [1.620556, 4.278797, 39.428588], [4.276222, 3.897675, 23.711034], [4.273766, 3.89839, 31.494333], [4.273105, 3.887284, 39.448391], [4.161184, 4.045203, 47.4126], [0.091676, 5.624462, 25.604078], [-0.002969, 5.508348, 33.552255], [0.017501, 5.519183, 41.505724], [2.631026, 2.646622, 25.456178], [2.753115, 2.77013, 33.411022], [2.728556, 2.750133, 41.364213], [1.518601, 1.131791, 27.614455], [1.509791, 1.135137, 35.458717], [1.506606, 1.124353, 43.466751], [4.381315, 1.506396, 27.518485], [4.377547, 1.512262, 35.453737], [4.375781, 1.505803, 43.420128], [1.146943, 4.01105, 27.519972], [1.132624, 4.002963, 35.473924], [1.126888, 3.997089, 43.450699], [4.026497, 4.362586, 27.435562], [4.000381, 4.380088, 35.468944], [3.993181, 4.377323, 43.402432], [-0.129401, -0.230197, 21.553786], [-0.050374, -0.036832, 29.439895], [5.51314, 0.006877, 37.375406], [5.470597, -0.028652, 45.364748], [2.782995, 2.777122, 29.577426], [2.757056, 2.745095, 37.516639], [2.797198, 2.771386, 45.473303], [-0.015075, 0.007114, 23.561317], [-0.004939, -0.003134, 31.499446], [-0.009747, -0.006037, 39.442477], [2.757094, 2.785678, 23.531352], [2.757061, 2.758866, 31.499446], [2.748538, 2.753475, 39.439673], [2.771783, 2.765242, 0.008623], [0.011637, 0.003296, 27.525791], [-0.006914, -0.004388, 35.463831], [-0.013834, -0.01213, 43.434822], [2.758239, 2.748871, 27.515334], [2.755086, 2.757612, 35.463831], [2.751194, 2.749668, 43.421913], [2.768156, -0.006066, 25.546298], [2.75584, -0.004699, 33.481773], [2.746314, 5.516353, 41.438489], [0.013237, 2.753839, 25.529581], [-0.005693, 2.759178, 33.481504], [-0.01237, 2.7557, 41.441332], [2.694305, 0.057001, 21.602225], [2.778235, -0.020522, 29.514139], [2.754331, -0.004076, 37.445888], [2.757422, -0.023543, 45.430726], [0.002932, 2.756008, 29.507516], [-0.008136, 2.756047, 37.446157], [-0.013221, 2.759721, 45.45564]]}}, "run_times": ["r²SCAN relaxation of a strained layer in the DFT code, 4 runs (20 atoms): 50 to 90 s each on 16 vCPUs (AMD EPYC, Intel Xeon).", "r²SCAN bands and permittivity of a strained layer in the DFT code, 2 runs (20 atoms): 102 to 137 s each on 16 vCPUs (AMD EPYC).", "r²SCAN, HSE06, dielectric-dependent hybrid and spin–orbit levels of a strained layer in the DFT code, 2 runs (20 atoms): 123 to 418 s each on 16 vCPUs (AMD EPYC, Intel Xeon).", "r²SCAN relaxation of the superlattice (120 atoms): 307 s on 16 vCPUs (Intel Xeon)."]}